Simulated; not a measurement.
{"formula": "Rb2Mg3HgF12", "space_group": "R-3m", "property": "band gap", "method": {"name": "HSE06, without phonons or spin–orbit coupling, but for the values that name the coupling", "program": "dft", "known_error": "We have no test on such magnets, and in our tests on 44 magnetic insulators of 3d metals HSE06 missed the measured gap by 0.7 eV on average."}, "notes": ["HSE06's band edges were sought on its k-mesh, at points where the ground state's bands lie at or near their edges, and where its own levels pointed to a narrower gap. So a place that symmetry doesn't fix is usually taken from those bands, and is only rough.", "That is with the moments along c, and is only an estimate, since a magnet's band edges may be other states in the two methods.", "Coordinates of k are in the reciprocal axes of the conventional cell.", "The remaining notes are on the crystal's structure and ground state.", "r²SCAN can choose the wrong magnetic order, or give one to a crystal that really has none."], "structure": {"cell": {"a": 7.281, "c": 18.378}, "sites": [["Rb", "6c", 0, 0, 0.4007], ["Mg", "9d", 0.5, 0, 0.5], ["Hg", "3a", 0, 0, 0], ["F", "18h", 0.1293, 0.8707, 0.1806], ["F", "18h", 0.1445, 0.8555, 0.9443]], "relaxed_in": "r²SCAN", "starting_structure": "a calculated one from the Alexandria database"}, "values": {"band_gap_eV": 1.69, "gap_type": "direct", "valence_top_at": "near k = (0.33, 0.33, 0)", "conduction_bottom_at": "near k = (0.33, 0.33, 0)", "least_direct_gap_eV": 1.69, "band_gap_with_spin_orbit_eV": 1.68, "sizes_of_the_largest_moments_within_atomic_spheres_μB": {"Hg": 0.58, "F": 0.23}}, "ground_state": {"method": "r²SCAN", "program": "dft", "energy_above_hull_meV_per_atom": 62, "band_gap_eV": 0.57, "band_gap_with_spin_orbit_eV": 0.56, "magnetic_order": "ferromagnetic"}, "notes_on_the_results": {"notes": ["Both edges belong to the minority spin.", "The conduction bands are as low at the zone-boundary point k = (0.5, 0, 0.5), to within 0.01 eV.", "The gap with spin–orbit coupling is HSE06's, less the 0.01 eV that the coupling takes from the gap in r²SCAN on this structure.", "The remaining notes are on the crystal's structure and ground state.", "The spins lie 7.3 Å or more apart and hardly couple, so they would be paramagnetic at all but the lowest temperatures."]}, "run_times": {"this_property": ["HSE06 single point with band energies (18 atoms, 3×3×3 k-mesh, bands at 6 k-points, spin-polarised): 64 s on 16 vCPUs (Intel Xeon)."]}}